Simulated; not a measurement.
{"formula": "K3VO(CO3)(O2)2", "space_group": "Cm", "property": "effective masses", "method": {"name": "r²SCAN without spin–orbit coupling or phonons, as the bare bands' conductivity masses, averaged over each edge's carriers at 300 K", "program": "The DFT code and BoltzTraP2 26.3.1"}, "notes": ["A carrier's mass is the harmonic mean over directions.", "The distance to the next band is the least at one k-point, among the states within 0.1 eV of the edge.", "A density-of-states mass gives the effective density of states at 300 K, and can lie under the conductivity mass where a band isn't parabolic.", "Values are capped at 50 mₑ. A heavier mass is only rough, and the interpolation's noise can make it far too light.", "Coordinates of k are in the reciprocal axes of the conventional cell.", "The remaining notes are on the crystal's structure and ground state.", "In a chromate or an alkali metal's vanadate, the gap in r²SCAN can be too wide, as four were by 15 to 23% in our tests."], "caution": "Some of these results are doubtful; see the notes after them.", "structure": {"cell": {"a": 8.876, "b": 9.232, "c": 5.583, "beta": 122.79}, "sites": [["K", "2a", 0, 0, 0], ["K", "4b", 0.0341, 0.2831, 0.5446], ["V", "2a", 0.4019, 0, 0.9065], ["C", "2a", 0.7416, 0, 0.2595], ["O", "2a", 0.2971, 0, 0.5618], ["O", "2a", 0.6432, 0, 0.3637], ["O", "2a", 0.6518, 0, 0.9786], ["O", "2a", 0.9099, 0, 0.4076], ["O", "4b", 0.2888, 0.1395, -0.0028], ["O", "4b", 0.4258, 0.2073, 0.9705]], "relaxed_in": "r²SCAN", "starting_structure": "a measured one from the Crystallography Open Database"}, "values": {"electron_mass_mₑ": 15, "electron_masses_by_direction_mₑ": {"at 13° from c": 11, "along b": 16, "at 13° from the normal to the bc plane": 27}, "electron_density_of_states_mass_mₑ": 11, "effective_density_of_conduction_states_at_300_K_per_cm3": 8.9e+20, "conduction_bottom_at": "zone-boundary point k = (1, 0, −0.5)", "distance_to_the_next_conduction_band_eV": 0.25, "hole_mass_mₑ": 34, "hole_masses_by_direction_mₑ": {"at 8° from c": 20, "along b": 41, "at 8° from the normal to the bc plane": "over 50"}, "hole_density_of_states_mass_mₑ": 20, "effective_density_of_valence_states_at_300_K_per_cm3": 2.2e+21, "valence_top_at": "zone-boundary point k = (0, 1, 0)", "distance_to_the_next_valence_band_eV": 0.2}, "ground_state": {"method": "r²SCAN", "program": "dft", "energy_above_hull_meV_per_atom": 56, "magnetic_order": "none"}, "notes_on_the_results": {"notes": ["Holes, whose edge lies at the zone-boundary point k = (0, 1, 0): 20.3 mₑ at 8° from c, 41.3 along b and 64 at 8° from the normal to the bc plane, with a harmonic mean of 33.7. Their density-of-states mass, with all bands and valleys, is 20.0 mₑ. At the edge's own wavevector, the next band lies 0.41 eV lower. Among the states within 0.1 eV of the edge, that vertical distance falls to about 0.20 eV."], "on_the_method": {"known_error": "We have no test on bands as narrow as its electrons' and holes', whose masses depend strongly on the functional, and whose real carriers often hop as small polarons."}}, "run_times": {"this_property": ["r²SCAN single point with band energies, 3 runs (13 atoms, 48 k-points): from 12 s (bands at 89 k-points) to 21 s (bands at 320 k-points) on 16 vCPUs (AMD EPYC), summing to 54 s.", "r²SCAN single point with band energies (13 atoms, 48 k-points, bands at 76 k-points): 20 s on 4 vCPUs (AMD EPYC).", "BoltzTraP2, band interpolation and Boltzmann transport (13 atoms, 4 bands, 125 irreducible k-points): 5 s on 4 vCPUs (Intel Xeon).", "Together these used 16 vCPU-minutes."]}}